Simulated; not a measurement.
{"formula": "MnCoNi2", "space_group": "P4/mmm", "property": "electric field gradients and quadrupole couplings", "method": {"name": "r²SCAN", "program": "our DFT code", "known_error": "In our tests on 74 crystals, none a known magnet or with a U, 83 quadrupole couplings lay typically 10% from the measured ones, but small ones can be far off, and in four salts with nearly degenerate d orbitals Fe's Mössbauer splittings were mostly 1.6 to 3 times too large."}, "notes": ["The gradients are for atoms at rest. Vzz is the tensor's principal value of largest size. A coupling is the size of eQVzz/h, for the isotope's tabulated quadrupole moment Q (Stone, IAEA, INDC(NDS)-0833, 2021).", "The gradient at Ni is less sure than the known error says. In our repeats of gradients over 0.3 × 10²¹ V/m² that passed our other checks, our DFT code's and VASP's sizes differed by over a quarter at 17 of 48 sites of Ni and 12 of 44 of Ir, against 4% of all others.", "The gradients are those of the magnetic state, whose order, uneven filling of the orbitals or slight distortion can give a site a gradient or an asymmetry that the structure's symmetry forbids. Where it makes a site's atoms differ, the largest is given. An NQR line leaves out the hyperfine field of that order, which would split it.", "The remaining notes are on the crystal's structure and ground state.", "r²SCAN puts the magnetic metals Cr, Fe and Co too low in energy beside many of their compounds, so one that has been made can seem unstable, most of all where that element is among its competing phases.", "r²SCAN can give a metal moments that are too large, or that the real one lacks, and can choose the wrong order."], "caution": "Some of these results are doubtful; see the notes after them.", "values": {"sites": {"Mn": {"Vzz_1e21_V_per_m2": 0.4, "asymmetry": 0.0, "isotope": "55Mn", "quadrupole_coupling_size_MHz": 3.19, "highest_NQR_line_MHz": 0.958}, "Co": {"Vzz_1e21_V_per_m2": 7.7, "asymmetry": 0.0, "Vzz_axis": "along c", "isotope": "59Co", "quadrupole_coupling_size_MHz": 78.2, "highest_NQR_line_MHz": 16.8}, "Ni": {"Vzz_1e21_V_per_m2": 0.4, "asymmetry": 0.96, "isotope": "61Ni", "quadrupole_coupling_size_MHz": 1.58, "highest_NQR_line_MHz": 0.903}}}, "structure": {"cell": {"a": 3.628, "c": 3.469}, "sites": [["Mn", "1a", 0, 0, 0], ["Co", "1c", 0.5, 0.5, 0], ["Ni", "2e", 0, 0.5, 0.5]], "relaxed_in": "r²SCAN", "starting_structure": "a calculated one from the Alexandria database"}, "ground_state": {"method": "r²SCAN", "program": "our DFT code", "energy_above_hull_meV_per_atom": 51, "magnetic_order": "ferromagnetic"}, "notes_on_the_results": {"notes": ["By Löwdin's projections, Co's d orbitals hold 7.70 electrons, and dxy + dx²−y² − (dxz + dyz)/2 − dz² is +0.28, with z along the axis of Vzz. These counts move charge from anions to cations, so they compare only between sites with like neighbours, and to about 0.03 electron. A positive imbalance makes Vzz more positive, but uneven p orbitals, which aren't counted, often outweigh it.", "At Mn and Ni, a coarser mesh of k-points may change the gradient by up to a quarter, or by 0.04 × 10²¹ V/m² where it is small.", "Where the asymmetry is near 1, Vzz's sign and axis say little."]}, "run_times": {"this_property": ["Our DFT code, r²SCAN single point with electric field gradients, 2 runs (4 atoms, spin-polarised): 41 s (8,192 k-points) and 95 s (21,296 k-points) on 16 vCPUs (AMD EPYC).", "Our DFT code, r²SCAN single point (4 atoms, 4,394 k-points, spin-polarised): 88 s on 4 vCPUs (AMD EPYC).", "Together these used 42 vCPU-minutes."]}}